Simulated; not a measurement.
{"material": "Li(110) on NiGe(210) (MnP structure)", "family": "metal films on ceramics with which they would react", "design": {"metal": "Li(110)", "substrate": "NiGe(210)"}, "interface": "Li(110) on NiGe(210) (MnP structure)", "metal_structure": "bcc", "model": "A clean film on a clean face, at 0 K. It is strained to a common cell with at least six of its atoms to a layer, and never to a smaller one or a multiple of that, even where the two lattices match, so it usually meets the face at many different sites. The work of adhesion is the work to part them, or twice the metal's surface energy if that is less. The contact angle follows from it by the Young–Dupré equation.", "method": "r²SCAN+rVV10 with PAW at 450 eV, in the DFT code. The learned potential PET-MAD searched for the face's reconstruction and the film's placing, and DFT relaxed the lowest that it found, with the ceramic's lower half held and the film's outer layers rigid. There is no dipole correction. Each material's crystal and surface energy, and an insulator's band edges, were calculated once beforehand, and aren't among this design's timed runs.", "check_against_measurements": {"summary": "This method failed its check. On 45 pairs that would react, changes in the work of adhesion were 1.3 J/m² from those of liquid drops, mostly read at second hand, where 0.45 was allowed and predicting none gives 0.94. Under half of the large changes had the right sign. The drops' works were divided by 0.78, for temperature. A real drop lies on the products of its reaction, while this film lies on the unreacted crystal. The angle was not scored, and the height and any barrier are unchecked.", "properties": {}}, "work_of_adhesion_J_per_m2": 1.1, "work_to_part_J_per_m2": 2.14, "work_to_part_before_sides_relax_J_per_m2": 2.45, "work_to_part_by_PET_MAD_J_per_m2": 1.91, "given_back_as_sides_relax_J_per_m2": {"film": 0.24, "ceramic": 0.08}, "contact_angle_degrees": 0, "metal_surface_energy_J_per_m2": 0.55, "ceramic_surface_energy_mean_of_both_faces_J_per_m2": 1.72, "first_layer_above_highest_ceramic_atom_angstrom": 1.36, "first_layer_to_nearest_ceramic_atom": {"Li–Ge": {"least_angstrom": 2.46, "mean_angstrom": 2.64, "film_atoms": 6, "film_atoms_near_the_least": 5, "near_means_within_angstrom": 0.35}, "Li–Ni": {"least_angstrom": 2.41, "mean_angstrom": 2.68, "film_atoms": 6, "film_atoms_near_the_least": 4, "near_means_within_angstrom": 0.35}}, "in_the_top_angstrom_of_a_cell_of_the_bare_face": "2 Ge and 2 Ni", "area_angstrom2": 50.2, "film_principal_strains": [0.0194, -0.0391], "angle_as_laid_between_film_shortest_in_plane_bond_and_face_shortest_repeat_degrees": 0.0, "k_mesh": [5, 3, 1], "crystals": ["NiGe is indexed in Pnma, with a = 5.301 Å, b = 3.433 Å, c = 5.782 Å, as DFT relaxed it. It started from the Crystallography Open Database's entry 9008935, which PET-MAD relaxed first."], "structure_relaxed_by_PET_MAD": {"cell_angstrom": [[0.0, 5.782, 0.0], [-8.674, 0.0, 0.0], [0.0, 0.0, 27.957]], "elements": ["Ge", "Ge", "Ni", "Ni", "Ni", "Ni", "Ge", "Ge", "Ge", "Ge", "Ni", "Ni", "Ni", "Ni", "Ge", "Ge", "Ge", "Ge", "Ni", "Ni", "Ni", "Ni", "Ge", "Ge", "Ge", "Ge", "Ni", "Ni", "Ni", "Ni", "Ge", "Ge", "Li", "Li", "Li", "Li", "Li", "Li", "Li", "Li", "Li", "Li", "Li", "Li", "Li", "Li", "Li", "Li", "Li", "Li", "Li", "Li", "Li", "Li", "Li", "Li"], "positions_angstrom": [[-2.735, 2.131, 5.501], [-7.071, 0.762, 5.5], [-4.778, 1.052, 5.89], [-0.441, 1.838, 5.889], [-6.066, 4.835, 6.836], [-1.729, 3.838, 6.836], [-8.047, 3.65, 6.747], [-3.71, 5.022, 6.747], [-5.585, 2.498, 7.448], [-1.247, 0.392, 7.448], [-7.528, 1.122, 7.849], [-3.192, 1.768, 7.849], [-0.14, 4.674, 8.862], [-4.478, 3.999, 8.862], [-2.131, 3.388, 9.092], [-6.468, 5.285, 9.092], [-8.168, 2.469, 9.588], [-3.814, 0.401, 9.584], [-1.468, 1.12, 9.778], [-5.788, 1.766, 9.738], [-2.83, 4.618, 10.995], [-7.189, 4.062, 10.958], [-4.788, 3.234, 11.224], [-0.495, 5.398, 11.258], [-2.203, 2.302, 11.766], [-6.553, 0.648, 11.714], [-4.162, 1.009, 11.877], [-8.533, 1.892, 11.89], [-5.478, 4.738, 12.795], [-1.116, 3.956, 12.981], [-7.422, 3.437, 13.284], [-3.233, 5.18, 13.344], [-5.424, 4.216, 15.154], [-5.502, 7.216, 14.127], [-8.228, 5.964, 13.877], [-10.541, 4.915, 15.406], [-8.594, 2.891, 15.389], [-11.29, 7.855, 14.35], [-3.695, 3.236, 17.469], [-4.038, 6.156, 17.294], [-7.111, 5.45, 17.317], [-9.624, 4.097, 17.889], [-6.614, 8.282, 17.565], [-9.785, 7.036, 17.542], [-5.286, 4.269, 20.0], [-5.286, 7.16, 20.0], [-8.177, 6.196, 20.0], [-11.068, 5.232, 20.0], [-8.177, 3.305, 20.0], [-11.068, 8.123, 20.0], [-3.84, 3.305, 22.457], [-3.84, 6.196, 22.457], [-6.731, 5.232, 22.457], [-9.623, 4.269, 22.457], [-6.731, 8.123, 22.457], [-9.623, 7.16, 22.457]]}, "structure_relaxed_by_DFT": {"cell_angstrom": [[0.0, 5.782, 0.0], [-8.674, 0.0, 0.0], [0.0, 0.0, 27.957]], "elements": ["Ge", "Ge", "Ni", "Ni", "Ni", "Ni", "Ge", "Ge", "Ge", "Ge", "Ni", "Ni", "Ni", "Ni", "Ge", "Ge", "Ge", "Ge", "Ni", "Ni", "Ni", "Ni", "Ge", "Ge", "Ge", "Ge", "Ni", "Ni", "Ni", "Ni", "Ge", "Ge", "Li", "Li", "Li", "Li", "Li", "Li", "Li", "Li", "Li", "Li", "Li", "Li", "Li", "Li", "Li", "Li", "Li", "Li", "Li", "Li", "Li", "Li", "Li", "Li"], "positions_angstrom": [[-2.735, 2.131, 5.501], [-7.071, 0.762, 5.5], [-4.778, 1.052, 5.89], [-0.441, 1.838, 5.889], [-6.066, 4.835, 6.836], [-1.729, 3.838, 6.836], [-8.047, 3.65, 6.747], [-3.71, 5.022, 6.747], [-5.585, 2.498, 7.448], [-1.247, 0.392, 7.448], [-7.528, 1.122, 7.849], [-3.192, 1.768, 7.849], [-0.14, 4.674, 8.862], [-4.478, 3.999, 8.862], [-2.131, 3.388, 9.092], [-6.468, 5.285, 9.092], [-8.202, 2.463, 9.577], [-3.848, 0.407, 9.57], [-1.488, 1.101, 9.791], [-5.805, 1.786, 9.752], [-2.84, 4.624, 10.946], [-7.202, 4.056, 10.903], [-4.778, 3.223, 11.245], [-0.494, 5.402, 11.278], [-2.232, 2.304, 11.761], [-6.592, 0.639, 11.701], [-4.179, 0.982, 11.867], [-8.553, 1.916, 11.875], [-5.512, 4.729, 12.758], [-1.154, 3.963, 12.954], [-7.458, 3.497, 13.244], [-3.268, 5.12, 13.317], [-5.389, 4.246, 15.111], [-5.57, 7.282, 14.074], [-8.243, 5.988, 13.878], [-10.585, 4.939, 15.391], [-8.634, 2.894, 15.313], [-11.388, 7.87, 14.327], [-3.68, 3.222, 17.455], [-4.048, 6.152, 17.317], [-7.104, 5.476, 17.241], [-9.604, 4.109, 17.852], [-6.635, 8.304, 17.525], [-9.778, 7.039, 17.52], [-5.286, 4.265, 19.987], [-5.286, 7.156, 19.987], [-8.178, 6.192, 19.987], [-11.069, 5.228, 19.987], [-8.178, 3.301, 19.987], [-11.069, 8.119, 19.987], [-3.84, 3.301, 22.443], [-3.84, 6.192, 22.443], [-6.732, 5.228, 22.443], [-9.623, 4.265, 22.443], [-6.732, 8.119, 22.443], [-9.623, 7.156, 22.443]]}, "work_of_adhesion_is_capped": "The calculated work to part is larger than the metal's own work of cohesion, so the work of adhesion is the latter. The work to part is the interface's, and a margin of under about 0.1 J/m² doesn't settle which would break first.", "notes_on_the_results": {"warnings": ["In every placing that PET-MAD tried, some atom left its layer, so this interface is not abrupt.", "By PET-MAD's energies of known phases, these two would react, by 0.21 eV an atom. This is their contact before any new phase has grown."]}, "run_times": ["search of a film's placings with PET-MAD (56 atoms): 56 s on 16 vCPUs (Intel Xeon).", "r²SCAN+rVV10 relaxation of a slab, 5 runs (24 to 56 atoms): 32 to 143 s each on 16 vCPUs (AMD EPYC, Intel Xeon)."]}